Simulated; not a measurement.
{"formula": "La2In", "space_group": "Cmcm", "property": "electric field gradients and quadrupole couplings", "method": {"name": "r²SCAN", "program": "dft", "known_error": "In our tests on 74 crystals, 83 quadrupole couplings of various elements lay typically 10% from the measured ones, and within 25% four times in five, though small ones can be far off."}, "notes": ["The gradients are for atoms at rest. Vzz is the tensor's principal value of largest size. A coupling is the size of eQVzz/h, for the isotope's tabulated quadrupole moment Q (Stone, IAEA, INDC(NDS)-0833, 2021). A site's number counts its element's sites in the structure's order.", "Spin–orbit coupling is left out, which can move the gradients at and beside In. In our tests it moved some heavy elements' by next to nothing, and Bi's in Bi₂Se₃ by over half."], "caution": "Some of these results are doubtful; see the notes after them.", "values": {"sites": {"La1": {"Vzz_1e21_V_per_m2": -7.96, "asymmetry": 0.47, "isotope": "139La", "quadrupole_coupling_size_MHz": 39.6, "highest_NQR_line_MHz": 8.3}, "La2": {"Vzz_1e21_V_per_m2": -16.8, "asymmetry": 0.27, "isotope": "139La", "quadrupole_coupling_size_MHz": 83.6, "highest_NQR_line_MHz": 17.8}, "In": {"Vzz_1e21_V_per_m2": 13.1, "asymmetry": 0.33, "Vzz_axis": "along a", "isotope": "115In", "quadrupole_coupling_size_MHz": 244, "highest_NQR_line_MHz": 40.3}}}, "structure": {"cell": {"a": 3.806, "b": 17.854, "c": 5.603}, "sites": [["La", "4c", 0, 0.0585, 0.25], ["La", "4c", 0, 0.7369, 0.25], ["In", "4c", 0, 0.3943, 0.25]], "relaxed_in": "r²SCAN", "starting_structure": "a calculated one from the Alexandria database"}, "ground_state": {"method": "r²SCAN", "program": "dft", "energy_above_hull_meV_per_atom": 58, "magnetic_order": "none"}, "notes_on_the_results": {"notes": ["By Löwdin's projections, In's p orbital along the axis of Vzz holds 0.63 electrons, and the two across it 0.80 each on average. These counts move charge from anions to cations, so they compare only between sites with like neighbours, and to about 0.03 electron. In our tests an imbalance of under 0.2 electron followed the gradient poorly.", "At La1 and La2, a coarser mesh of k-points may change the gradient by up to a quarter, or by 0.04 × 10²¹ V/m² where it is small.", "The remaining notes are on the crystal's structure and ground state.", "Started from a learned potential's guess instead, DFT relaxes the crystal into another form, with space group Cmcm and 32.80 Å³ per atom, which is 20 meV per atom lower.", "Another structure of this formula, one built by analogy with a form of La₂Os, in space group Pnma, lies 54 meV per atom below the crystal.", "Another structure of this formula, one from the Materials Project in space group P6_3/mmc, lies 47 meV per atom below the crystal."]}, "run_times": {"this_property": ["r²SCAN single point with electric field gradients (6 atoms, 2,304 k-points): 30 s on 16 vCPUs (Intel Xeon).", "r²SCAN single point with electric field gradients (6 atoms, 960 k-points): 32 s on 4 vCPUs (Intel Xeon).", "r²SCAN single point (6 atoms, 450 k-points): 41 s on 4 vCPUs (Intel Xeon).", "Together these used 13 vCPU-minutes."]}}